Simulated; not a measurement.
{"step": "Al(hfac)(CH3)* → Al(hfac)* + CH3*", "abbreviations": {"hfac": "hexafluoroacetylacetonate, C5HO2F6"}, "face": "Rh(100)", "about": "Part of a network of reactions for the thermal atomic layer deposition of Rh on itself. The slab was cut from the crystal at rev-vdW-DF2's lattice (a = 3.811 Å), and is 7.6 Å thick, with its lowest 60% of atoms held. In rev-vdW-DF2 its surface energy is 14% above that of the lowest face that was tried, (111). In rev-vdW-DF2's tests of this slab with Cl, CO and an adatom, a finer k-mesh than the energies' moved an energy of adsorption by up to 0.01 eV (0.6%), a wider cell (where the site was the same) by 0.007 eV (0.4%), and more held layers by 0.02 eV (1.1%), where the percentages are of those energies' mean size.", "method": "Plane-wave PAW DFT in our DFT code. rev-vdW-DF2 made the structures and vibrations, from starts that learned potentials proposed, and r²SCAN+rVV10, optB88-vdW and RPBE are single points on those structures. optB88-vdW is close kin to rev-vdW-DF2, so their agreement shows little, and RPBE has no dispersion, so it binds large fragments too weakly. A star marks what is adsorbed. Each fragment is alone in its cell on a clean face, where a film that grows is crowded and rough. Energies are electronic, with no zero-point energy unless they say so. The slab is Rh125, with its lowest 75 atoms held, in a cell of 1.82 nm² by 25 Å, with a dipole correction. Its k-mesh is 2×2 shifted for structures and 3×3 shifted for energies, which are extrapolated from a Gaussian smearing of 0.2 eV. Each energy had a search for lower electronic states. rev-vdW-DF2's also tested for a magnet, and the other methods have spin only where it found one. Wavenumbers are with the slab held still, so by the reduced mass the stretch of a bond to one of its atoms is too low, by up to about half where that atom is much the lighter. Reactants and products are each at their lowest found, and apart, from runs that aren't among those timed here. Atoms count as bonded within 1.22 times the sum of their covalent radii plus 0.1 Å, and hollows of different stacking aren't told apart.", "search": "The learned potential PET-MAD began 18 scans and 40 guesses with the bonds half made, and refined the lowest, which it also tried at 24 other places. Another learned potential climbed from 32 copies of the lowest tops. DFT tried 3 of the lowest paths, and a lower one may exist. Moves between sites and conformers are taken to be faster than the step. One calculator jumped between all these structures, which is the likely cause of any warning on its trajectory's energy.", "known_errors": ["Against 15 barriers of small molecules on Ru, Rh, Ir and NiAl, derived from measurements (three are those of functionals that match molecular beams, one of them RPBE), the mean absolute error was 0.41 eV (46% of the mean size) in rev-vdW-DF2, 0.50 (55%) in r²SCAN+rVV10, 0.35 (39%) in optB88-vdW and 0.16 (18%) in RPBE. On average rev-vdW-DF2 put the 7 from the gas 0.56 eV (77%) too low, the 5 splittings on the surface 0.29 eV (31%) too low and the 3 recombinations 0.28 eV (22%) too high. In rev-vdW-DF2, 29 differences between them of over 0.2 eV (0.87 on average) were 58% off, and 86% had the right sign. So rev-vdW-DF2 missed our pass mark (0.2 eV and 25%, with differences under 50% off and 85% right in sign). RPBE met it. Trends between faces are barely tested. No measured case had a halogen, a precursor or a large ligand, or was on Mo or a silicide.", "In all 26 whole reactions that were checked against tabulated enthalpies (of metal halides, carbonyls and RuO₄), all four methods put the way from the gaseous precursor to the film too far uphill, by a mean 1.6 to 1.9 eV a molecule (47% to 57% of the mean size). Their spread doesn't show this error, and how it's shared among the steps is unknown.", "A random 162 steps were searched again on PET-MAD alone, about three times as hard and from another seed. In rev-vdW-DF2 its top was over 0.1 eV lower (about 14% of a typical barrier) in 24, and that much higher in 11. Only 10 of the lower ones were converged saddles that lead to the products, and those were at most 0.5 eV lower.", "As a test of the program alone, VASP made r²SCAN+rVV10 single points on the same structures for 1099 steps of smaller fragments without spin. Its barriers differed from our DFT code's by a mean 0.004 eV (0.6% of their mean size), and by at most 0.03."], "outcome": "The top is a saddle that was converged on DFT's forces, with a negative curvature along its mode. DFT relaxations from its two sides gave the structures before and after it. Those could stop at 0.05 eV/Å, so either may be a shelf and no true minimum.", "top_above_the_reactants_eV": {"rev-vdW-DF2": 0.69, "r²SCAN+rVV10": 0.65, "optB88-vdW": 0.81, "RPBE": 0.9, "range": "0.25 eV, 33% of their mean size (0.16 eV without RPBE)"}, "reaction_energy_eV": {"rev-vdW-DF2": 0.47, "r²SCAN+rVV10": 0.36, "optB88-vdW": 0.6, "RPBE": 0.73, "range": "0.37 eV, 69% of their mean size (0.24 eV without RPBE)", "signs": "agree"}, "rates": {"about": "By transition-state theory, at kT/h over the highest in free energy of the top and the two sides, with no tunnelling, diffusion or count of equivalent paths. Where two fragments meet, a constant is per site, and is to be multiplied by both coverages. The adsorbate's atoms vibrate harmonically on a rigid slab, with imaginary modes and those under 50 cm⁻¹ raised to that, which understates the entropy of what is loosely bound.", "°C": [200, 300, 400], "forward": {"rev-vdW-DF2_zero_point_change_to_the_top_eV": -0.08, "rev-vdW-DF2_prefactor_over_the_top_at_300_°C_per_s": "6.5e+11", "log10_rate_constant_per_s": {"rev-vdW-DF2": [5.2, 6.4, 7.2], "r²SCAN+rVV10": [5.7, 6.8, 7.5], "optB88-vdW": [4.0, 5.3, 6.3], "RPBE": [3.1, 4.6, 5.7], "range": [2.6, 2.2, 1.8], "range_without_RPBE": [1.7, 1.5, 1.2]}}, "backward": {"rev-vdW-DF2_zero_point_change_to_the_top_eV": -0.01, "rev-vdW-DF2_prefactor_over_the_top_at_300_°C_per_s": "2.7e+12", "log10_rate_constant_per_s": {"rev-vdW-DF2": [10.2, 10.6, 10.9], "r²SCAN+rVV10": [9.5, 10.0, 10.4], "optB88-vdW": [10.3, 10.7, 10.9], "RPBE": [10.8, 11.1, 11.3], "range": [1.3, 1.1, 0.9], "range_without_RPBE": [0.8, 0.7, 0.5]}}}, "in_rev-vdW-DF2": {"apart": {"Al(hfac)(CH3)*": "Al to 2 Rh; O to 1 Rh (×2); C to 1 Rh (×2); C to 2 Rh", "Al(hfac)*": "Al to 4 Rh; O to 2 Rh; C to 1 Rh (×3)", "CH3*": "C to 2 Rh; H to 1 Rh"}, "along_the_path": {"before": {"eV_against_the_top_on_the_structures_mesh": -0.17, "parting_Al1–C2_Å": 2.15, "bonded": "Al to 4 Rh; C to 1 Rh (×3); C to 2 Rh; O to 1 Rh"}, "top": {"eV_against_the_top_on_the_structures_mesh": 0.0, "parting_Al1–C2_Å": 2.62, "bonded": "Al to 4 Rh; C to 1 Rh (×3); H to 1 Rh; C to 2 Rh; O to 1 Rh"}, "after": {"eV_against_the_top_on_the_structures_mesh": -0.03, "parting_Al1–C2_Å": 2.94, "bonded": "Al to 4 Rh; C to 2 Rh (×2); H to 1 Rh; C to 1 Rh (×2); O to 1 Rh"}}, "at_the_top": {"bonds_to_the_slab_Å": {"Al1–Rh(s)": [2.42, 2.55, 2.58, 2.64], "C2–Rh(s)": [2.12], "H3–Rh(s)": [1.98], "C7–Rh(s)": [2.16], "C8–Rh(s)": [2.24, 2.35], "C10–Rh(s)": [2.21], "O11–Rh(s)": [2.08]}, "own_bonds_Å": {"C2–H3": 1.15, "Al1–O6": 1.78, "Al1–C7": 2.45, "O6–C7": 1.36, "C7–C8": 1.48, "C8–C10": 1.5, "Al1–O11": 1.94, "C10–O11": 1.4, "C10–C12": 1.53, "C12–F13": 1.36, "C12–F14": 1.35, "C12–F15": 1.36, "C7–C16": 1.54, "C16–F17": 1.36, "C16–F18": 1.35, "C16–F19": 1.35}, "bader_charge_e": 0.19, "bader_charges_e": {"Al1": 2.18, "C2": -0.27, "O6": -1.23, "C7": 0.54, "C8": -0.17, "C10": 0.45, "O11": -1.14, "C12": 1.75, "F13": -0.61, "F14": -0.64, "F15": -0.64, "C16": 1.75, "F17": -0.65, "F18": -0.64, "F19": -0.61}, "work_function_eV": {"clean": 5.37, "with_it": 5.48}, "d_band_centre_of_the_bonded_atoms_when_clean_eV": -1.69, "largest_move_of_a_slab_atom_Å": 0.29, "wavenumbers_cm-1": "127i 49 53 58 63 66 79 114 136 145 170 188 204 208 224 248 276 279 322 348 389 408 423 426 476 490 508 544 569 590 599 670 675 707 726 740 768 778 886 947 980 1053 1071 1083 1086 1113 1149 1192 1202 1230 1280 1314 1378 2440 2783 2863 3006", "structure_Å": "Al1 0.00 0.00 1.71; C2 -2.18 1.41 2.05; H3 -3.32 1.38 1.94; H4 -1.97 2.37 2.55; H5 -2.04 0.58 2.77; O6 1.13 -0.51 3.00; C7 1.75 -1.57 2.40; C8 1.02 -2.75 1.89; H9 1.54 -3.71 2.13; C10 -0.48 -2.84 1.96; O11 -1.08 -1.58 2.01; C12 -1.00 -3.66 3.15; F13 -0.66 -3.07 4.33; F14 -2.34 -3.79 3.14; F15 -0.46 -4.91 3.16; C16 3.07 -1.82 3.13; F17 3.71 -2.96 2.72; F18 3.94 -0.79 2.99; F19 2.84 -1.97 4.45; Rh(s) -1.20 1.43 0.17; Rh(s) -1.29 -1.32 -0.04; Rh(s) 1.51 1.38 0.03; Rh(s) 1.65 -1.36 0.25; Rh(s) -3.90 1.39 0.04; Rh(s) 1.54 -4.07 0.02; Rh(s) -1.12 -3.91 0.14"}}, "notes": ["Whatever has over nine atoms other than H is in a wider cell than the rest. Each energy is taken against its own cell's clean slab."], "run_times": ["a search for a fragment's poses with the learned potential PET-MAD (144 atoms): 1,179 s on 16 vCPUs (AMD EPYC).", "a search for a step's saddles with the learned potential PET-MAD (144 atoms): 2,651 s on 16 vCPUs (AMD EPYC).", "rev-vdW-DF2 search for a saddle and its ends in our DFT code, with the learned potential PET-MAD choosing the steps, 2 runs (144 atoms): 922 to 2,010 s each on 16 vCPUs (AMD EPYC).", "rev-vdW-DF2 relaxation of a slab in our DFT code (125 atoms): 209 s on 16 vCPUs (Intel Xeon).", "a run of our DFT code that needed more memory, 2 runs (125 to 144 atoms): 425 to 912 s each on 16 vCPUs (AMD EPYC, Intel Xeon).", "rev-vdW-DF2 single point on a slab in our DFT code, with a search for lower electronic states, 2 runs (125 to 144 atoms): 512 to 1,073 s each on 32 vCPUs (Intel Xeon).", "r²SCAN+rVV10 single point on a slab in our DFT code, with a search for lower electronic states, 2 runs (125 to 144 atoms): 561 to 640 s each on 16 vCPUs (AMD EPYC, Intel Xeon).", "optB88-vdW single point on a slab in our DFT code, with a search for lower electronic states, 2 runs (125 to 144 atoms): 151 to 273 s each on 16 vCPUs (AMD EPYC, Intel Xeon).", "RPBE single point on a slab in our DFT code, with a search for lower electronic states, 2 runs (125 to 144 atoms): 285 to 322 s each on 16 vCPUs (Intel Xeon).", "rev-vdW-DF2 single point on a slab in our DFT code, with a search for lower electronic states (125 atoms): 210 s on 16 vCPUs (Intel Xeon).", "searches for saddles and their ends with a learned potential, and not DFT (144 atoms): 28 s on one shared H100.", "rev-vdW-DF2 force constants of an adsorbate by finite differences in our DFT code, 4 runs (144 atoms): 1,359 to 2,887 s each on 16 vCPUs (AMD EPYC, Intel Xeon)."]}